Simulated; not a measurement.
{"formula": "MnFe2Ru", "space_group": "I4/mmm", "property": "orbital make-up of the electronic states", "method": {"name": "r²SCAN, with Löwdin's projections of the states", "program": "our DFT code", "known_error": "In our tests on 61 crystals, our DFT code and VASP agreed within 0.05 eV on a centre and 1 point on a share nine times in ten, but another choice of orbitals often changes a share by 10 to 60% of itself, and typically moves a centre by 0.1 eV, or by 0.3 for an early metal's d and 0.7 for a metal's p."}, "notes": ["Our DFT code projects the states on free atoms' orbitals, made orthogonal by Löwdin's method, and our own script averages over energy, so counts and shares are approximate.", "A shell's centre is the mean energy of the middle 80% of its filled states, over all its element's atoms, and its marks are the means around their 10% and 90% points. Its count includes its share of the bonds, so a formally empty shell has one too.", "Energies are from the Fermi level, and states are counted down to −12 eV. A shell may have gaps between its marks, so its centre is a mean and needn't be a level. Weight in a distant band can pull a mark far out, and the centre too.", "Densities of states are of both spins, and are converged to about 5%, except beside narrow peaks and in dips. Those at the Fermi level are averaged over about 0.1 eV, so beside a steep edge they take in its tail.", "The rest of the states lies in shells that aren't named, such as most elements' outer s, or in no orbital, as between the atoms. Most metals' empty p shells aren't projected on, so their neighbours' counts and shares take in part of that weight.", "The remaining notes are on the crystal's structure and ground state.", "r²SCAN puts the magnetic metals Cr, Fe and Co too low in energy beside many of their compounds, so one that has been made can seem unstable, most of all where that element is among its competing phases.", "r²SCAN can give a metal moments that are too large, or that the real one lacks, and can choose the wrong order."], "values": {"filled_shells": {"Mn 3d": {"electrons_per_atom": 5.6, "centre_eV": -3.08, "lower_mark_eV": -4.7, "upper_mark_eV": -0.9}, "Fe 3d": {"electrons_per_atom": 6.6, "centre_eV": -2.93, "lower_mark_eV": -4.8, "upper_mark_eV": -0.6}, "Ru 4d": {"electrons_per_atom": 7.6, "centre_eV": -2.56, "lower_mark_eV": -4.9, "upper_mark_eV": -0.6}}, "states_at_the_fermi_level_per_eV_per_atom": 0.84, "mean_states_per_eV_per_atom_in_ranges_from_the_fermi_level": {"−1.5 to 0 eV": 1.19, "−0.3 to 0 eV": 1.06, "0 to 0.3 eV": 0.59, "0 to 1.5 eV": 0.84}, "shares_at_the_fermi_level_percent": {"Fe 3d": 45, "Ru 4d": 26, "Mn 3d": 16, "the rest": 14}, "states_at_the_fermi_level_per_eV_per_atom_of_its_element": {"Mn 3d": 0.53, "Fe 3d": 0.75, "Ru 4d": 0.88}}, "structure": {"cell": {"a": 3.683, "c": 7.547}, "sites": [["Mn", "2a", 0, 0, 0], ["Fe", "4d", 0, 0.5, 0.25], ["Ru", "2b", 0, 0, 0.5]], "relaxed_in": "r²SCAN", "starting_structure": "a calculated one from the Alexandria database"}, "ground_state": {"method": "r²SCAN", "program": "our DFT code", "energy_above_hull_meV_per_atom": 107, "magnetic_order": "ferrimagnetic"}, "notes_on_the_results": {"notes": ["Within 1.5 eV of the Fermi level the density of states, per eV and atom and averaged over about 0.1 eV, is highest (1.49) at +1.40 eV. Within 1.5 eV of the Fermi level it is lowest (0.52) at +0.25 eV."]}, "run_times": {"this_property": ["Our DFT code, r²SCAN single point with density of states (4 atoms, 11×11×11 k-mesh, 20×20×20 k-mesh for the density of states, spin-polarised): 21 s on 16 vCPUs (AMD EPYC)."]}}